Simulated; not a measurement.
{"formula": "ScAl3N4", "space_group": "Cm", "property": "barrier to an ion's migration", "of": {"ion": "Sc", "charge": 3, "mechanism": "interstitial", "path": "the easiest"}, "method": {"name": "a search for hops in the learned potential PET-MAD, which gave no path to be calculated in r²SCAN", "program": "UPET 0.3.1 and ASE 3.30", "known_error": "For insulators' own interstitials we have compared only four barriers with measurements, and plain r²SCAN was 0.2 to 0.4 eV too low for F in three fluorites, and 0.06 for Ag in AgBr."}, "notes": ["The search ran in the learned potential PET-MAD, in a supercell of 64 atoms that repeats every 8.5 Å, with the crystal's lattice held. The interstitial and its saddles were then relaxed again in a cell of 320 atoms (16.4 Å), whose energies are given. The potential has no notion of charge.", "Within one search, any second potential only recalculates the energies, with no atom moved, and its figures aren't given here.", "The remaining notes are on the crystal's structure and ground state.", "The gap in r²SCAN is typically 20 to 30% too narrow, by our tests."], "structure": {"cell": {"a": 11.564, "b": 3.205, "c": 5.596, "beta": 118.94}, "sites": [["Sc", "2a", 0, 0, 0], ["Al", "2a", 0.2402, 0, 0.8994], ["Al", "2a", 0.4946, 0, 0.4882], ["Al", "2a", 0.7479, 0, 0.4151], ["N", "2a", 0.052, 0, 0.6956], ["N", "2a", 0.3007, 0, 0.2941], ["N", "2a", 0.5628, 0, 0.2479], ["N", "2a", 0.7946, 0, 0.7943]], "relaxed_in": "r²SCAN", "starting_structure": "an ordered model of a disordered alloy, made by putting other elements into a structure from the Materials Project or the Crystallography Open Database and relaxing it with the learned potential PET-OMat"}, "values": {"barrier_eV": null}, "ground_state": {"method": "r²SCAN", "program": "dft", "energy_above_hull_meV_per_atom": 157, "magnetic_order": "none"}, "notes_on_the_results": {"notes": ["No barrier is given, since in the learned potential PET-MAD the extra Sc takes a site of Al and pushes that atom out, which would then move on in its place.", "The interstitial can rest in several forms. The lowest turned up only along one of the paths, and is at (0.79, 0.00, 0.42), with 4 N at 2.01 to 2.25 Å, 1 more N at 2.50 Å and 3 Al at 2.53 to 2.93 Å (1 atom of Al has moved 2.1 Å). Form A, which is 0.22 eV lower, is at (0.90, 0.00, 0.27), with 6 N at 2.09 to 2.42 Å and 5 Al at 2.59 to 2.73 Å. Form B, which is 0.35 eV higher, is at (0.66, 0.50, 0.57), with 5 N at 1.93 to 2.18 Å and 5 Al at 2.51 to 2.60 Å (1 atom of Al has moved 1.1 Å). Those heights are against the first, which is the lowest in the cell of 64 atoms, but not in a larger one.", "Energies are counted from the interstitial's lowest form. The interstitial's lowest hops are one from form A to form A, of 3.21 Å along b, with its saddle at 1.58 eV; one from form A to form A, in which 2 atoms move together, by 3.93 and 3.66 Å, at 2.49 eV; one from form A to form B, in which 2 atoms move together, by 3.93 and 3.84 Å, at 2.49 eV; one from form A to form B, of 2.58 Å in the ac plane, at 2.95 eV; one from form B to form B, of 3.21 Å along b, at 3.19 eV. Of 26 candidate hops, 9 were followed to a saddle.", "As the potential relaxes them, without DFT, the hops that it followed to a saddle cross the crystal along b at 1.58 eV, which fails a check and may be far off. That figure doesn't count as a value. Halfway along, and roughly relaxed by the potential in the smaller cell, one hop whose saddle wasn't reached lies at 0.52 eV (though its saddle is probably over 0.68). The search broke down there, so that is no result. Its band had its highest image at 37.16 eV when given up, which is no result either. Every barrier, place, length and energy here, but the perfect crystal's, comes from structures that the learned potential relaxed and DFT didn't.", "In hindsight, the atoms don't move in step in the hops whose moves are 3.93 and 3.66 Å; and 3.93 and 3.84 Å, though they're said to move together. At the top of each path, at least one of them has under a third of the fastest one's pace, for the length of its move."]}, "run_times": {"this_property": ["The learned potential PET-MAD, relaxations and nudged elastic bands for an interstitial's hops (65 atoms, at least 9 paths, minima and saddles relaxed again with 321 atoms): 2.0 h on 16 vCPUs (Intel Xeon)."]}}